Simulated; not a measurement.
{"step": "Ni(dmap)2* → Ni(dmap)* + dmap*", "covered_by": "dmap*, 2 in the cell, or 1.2 a nm²", "abbreviations": {"dmap": "1-dimethylamino-2-propoxide, C5H12NO"}, "face": "NiAl(110)", "about": "Part of a network of reactions for the thermal atomic layer deposition of NiAl on itself. The slab was cut from the crystal at rev-vdW-DF2's lattice (a = 2.881 Å), and is 6.2 Å thick, with its lowest 50% of atoms held and Al and Ni outermost. In rev-vdW-DF2 it had the lowest surface energy of 8 endings of 5 low-index faces that aren't polar, each in its smallest cell, at chemical potentials midway between those of the film's equilibria with its two neighbouring solids. In rev-vdW-DF2's tests of this slab with Cl, CO and an adatom, a finer k-mesh than the energies' moved an energy of adsorption by up to 0.02 eV (1.2%), a wider cell (where the site was the same) by 0.01 eV (1.1%), and more held layers by 0.04 eV (2.9%), where the percentages are of those energies' mean size.", "method": "Plane-wave PAW DFT in our DFT code. rev-vdW-DF2 made the structures and vibrations, from starts that learned potentials proposed, and r²SCAN+rVV10, optB88-vdW and RPBE are single points on those structures. optB88-vdW is close kin to rev-vdW-DF2, so their agreement shows little. RPBE has no dispersion, so it binds large fragments too weakly, to the slab and to each other. A star marks what is adsorbed. Energies are electronic, with no zero-point energy unless they say so. PET-MAD ran with D3 dispersion. The slab is Al56Ni56, with its lowest 56 atoms held, in a cell of 1.64 nm² by 25 Å, with a dipole correction. Its k-mesh is 2×2 shifted for structures and 3×3 for energies, which are extrapolated from a Gaussian smearing of 0.2 eV. Each energy had a search for lower electronic states. rev-vdW-DF2's also tested for a magnet, and the other methods have spin only where it found one. In a bond or a structure the slab's atoms are marked (s) and the layer's (l), and z is from the slab's highest atom under the layer alone. Atoms count as bonded within 1.22 times the sum of their covalent radii plus 0.1 Å, and hollows of different stacking aren't told apart. Wavenumbers are with the slab held still, so by the reduced mass the stretch of a bond to one of its atoms is too low, by up to about half where that atom is much the lighter. The layer is held still too, so the stretch of a heavy atom's bond to one of its light atoms can be several times too low. The layer's copies are spectators, and whatever the equation names is added to them. Every structure has that same count, which stay whole on the slab but are arranged anew, and its energy is taken against the layer alone, as its own search arranged it, which needn't be the lowest way. What is added can squeeze the spectators into the rest of a small cell, which can cost more than on a wide face at this coverage. Only a metal atom that is added, bare or in a complex, may bond to spectators, and not if one of its ligands is their like. Any other bond to one counts as another species, and so as another step. Whether such a layer would form, or last at a process's temperature, isn't tested here. Each reactant and product is at its lowest found, in a cell of its own with the whole layer. But Ni(dmap)2* was sought by landing the free molecule, so a lower form may lie behind a barrier. A path may pass through such a form, and the values still count from the given one.", "the_layer_alone_in_rev-vdW-DF2": {"copies_by_their_bonds": {"N to 1 Al; O to 1 Al and 1 Ni": 1, "N to 1 Al; O to 2 Al": 1}}, "search": "The learned potential PET-MAD began 64 scans, tried tops in 96 further arrangements of the spectators, and refined the lowest. A further search put DFT's top on the clean face among the spectators. Another search began from a low pose of Ni(dmap)2* that DFT had relaxed. DFT tried only the lowest few paths, and a lower one may exist. Moves between sites, of the spectators too, are taken to be faster than the step.", "known_errors": ["Against 15 barriers of small molecules on Ru, Rh, Ir and NiAl, derived from measurements (three are those of functionals that match molecular beams, one of them RPBE), the mean absolute error was 0.41 eV (46% of the mean size) in rev-vdW-DF2, 0.50 (55%) in r²SCAN+rVV10, 0.35 (39%) in optB88-vdW and 0.16 (18%) in RPBE. On average rev-vdW-DF2 put the 7 from the gas 0.56 eV (77%) too low, the 5 splittings on the surface 0.29 eV (31%) too low and the 3 recombinations 0.28 eV (22%) too high. In rev-vdW-DF2, 29 differences between them of over 0.2 eV (0.87 on average) were 58% off, and 86% had the right sign. So rev-vdW-DF2 missed our pass mark (0.2 eV and 25%, with differences under 50% off and 85% right in sign). RPBE met it. Trends between faces are barely tested. No measured case had a halogen, a precursor or a large ligand, or was on Mo or a silicide.", "In all 26 whole reactions that were checked against tabulated enthalpies (of metal halides, carbonyls and RuO₄), all four methods put the way from the gaseous precursor to the film too far uphill, by a mean 1.6 to 1.9 eV a molecule (47% to 57% of the mean size). Their spread doesn't show this error, and how it's shared among the steps is unknown.", "That check is of clean faces. Among spectators only two values were checked, water's binding among O on Ru and CO's barrier to burning among O on Rh (with 0.44 of a layer, against the measured 0.5), and the mean absolute error was 0.18 eV (20% of the mean size) in rev-vdW-DF2, 0.33 (37%) in r²SCAN+rVV10, 0.18 (21%) in optB88-vdW and 0.27 (30%) in RPBE. These are too few for a pass.", "A lower arrangement may exist. A fragment that is no step's reactant has seldom had such a start.", "Of 161 random states and tops on covered faces, a search twice as long from another seed found one lower by over 0.1 eV for 29 (18%), by 1.12 eV at most, and only a higher one for 25. It found one for 1 of the 2 that had none.", "In 14 random cases with no spin in the narrower cells, VASP's r²SCAN+rVV10 gave the saddles' heights over their two ends within 0.008 eV of this program's on average (1.0% of their mean size), and 0.04 eV at worst."], "outcome": "The top is a saddle that was converged on DFT's forces, with a negative curvature along its mode. DFT relaxations from its two sides gave the structures before and after it. Those could stop at 0.05 eV/Å, so either may be a shelf and no true minimum.", "top_above_the_reactants_eV": {"covered": {"rev-vdW-DF2": 0.16, "r²SCAN+rVV10": 0.12, "optB88-vdW": 0.2, "RPBE": 0.04, "range": "0.16 eV, 123% of their mean size (0.08 eV without RPBE)"}, "clean": {"r²SCAN+rVV10": 1.1, "optB88-vdW": 0.79, "RPBE": 0.78}}, "top_above_the_free_molecule_eV": {"covered": {"rev-vdW-DF2": -1.44, "r²SCAN+rVV10": -1.84, "optB88-vdW": -1.87, "RPBE": 0.97, "range": "2.84 eV, 186% of their mean size (0.43 eV without RPBE)", "signs": "differ, but only by RPBE's"}, "clean": {"r²SCAN+rVV10": -1.4, "optB88-vdW": -1.55, "RPBE": 0.49}}, "rise_of_the_top_from_the_clean_face_eV": {"r²SCAN+rVV10": -0.44, "optB88-vdW": -0.32, "RPBE": 0.48, "signs": "differ, but only by RPBE's"}, "rates": {"about": "By transition-state theory, at kT/h over the highest in free energy of the top and the two sides, with no tunnelling, diffusion or count of equivalent paths. Where two fragments meet, a constant is per site, and is to be multiplied by both coverages. The adsorbate's atoms vibrate harmonically on a rigid slab, with imaginary modes and those under 50 cm⁻¹ raised to that, which understates the entropy of what is loosely bound. They leave out the layer's own vibrations and the entropy of its arrangements. The products apart have no energy here, so no rise to them is counted.", "°C": [200, 300, 400], "forward": {"rev-vdW-DF2_zero_point_change_to_the_top_eV": -0.05, "rev-vdW-DF2_prefactor_over_the_top_at_300_°C_per_s": "2.0e+13", "log10_rate_constant_per_s": {"rev-vdW-DF2": [12.1, 12.3, 12.5], "r²SCAN+rVV10": [12.6, 12.7, 12.9], "optB88-vdW": [11.7, 12.1, 12.3], "RPBE": [13.0, 13.1, 13.1], "range": [1.3, 1.0, 0.8], "range_without_RPBE": [0.9, 0.6, 0.6]}}, "from_the_gas": {"about": "Of an ideal gas that is trapped at every collision, and then either leaves or takes this step, on 15 sites a nm². It assumes a free way to where the path begins, which may be a ready hole in the layer, so the real chance may be orders of magnitude lower.", "collisions_per_site_and_s_at_10_Pa": [5000.0, 4500.0, 4200.0], "log10_chance_per_collision_if_the_way_in_is_free": {"rev-vdW-DF2": [0.0, 0.0, 0.0], "r²SCAN+rVV10": [0.0, 0.0, 0.0], "optB88-vdW": [0.0, 0.0, 0.0], "RPBE": [-15.7, -13.8, -12.3], "range": [15.7, 13.8, 12.3], "range_without_RPBE": [0.0, 0.0, 0.0]}}}, "in_rev-vdW-DF2": {"apart": {"Ni(dmap)2*": "O to 1 Al (×2)"}, "along_the_path": {"before": {"eV_against_the_top_on_the_structures_mesh": -0.14, "parting_Ni1–O27_Å": 2.02, "bonded": "O to 1 Al (×2)"}, "top": {"eV_against_the_top_on_the_structures_mesh": 0.0, "parting_Ni1–O27_Å": 2.06, "bonded": "Ni to 2 Al and 1 Ni; O to 1 Al (×2)"}, "after": {"eV_against_the_top_on_the_structures_mesh": -0.58, "parting_Ni1–O27_Å": 3.9, "bonded": "Ni to 2 Al and 2 Ni; O to 1 Al (×2)"}}, "at_the_top": {"bonds_to_the_slab_Å": {"Ni1–Ni(s)": [2.4], "Ni1–Al(s)": [2.66, 2.83], "O8–Al(s)": [1.89], "O27–Al(s)": [1.83]}, "own_bonds_Å": {"C2–C6": 1.53, "Ni1–O8": 2.05, "C6–O8": 1.43, "C6–C9": 1.53, "Ni1–N12": 2.1, "C9–N12": 1.48, "N12–C13": 1.48, "N12–C17": 1.47, "C21–C25": 1.52, "Ni1–O27": 2.06, "C25–O27": 1.43, "C25–C28": 1.53, "C28–N31": 1.47, "N31–C32": 1.45, "N31–C36": 1.45}, "bader_charge_e": -1.08, "bader_charges_e": {"Ni1": 0.53, "C2": 0.02, "C6": 0.51, "O8": -1.25, "C9": 0.28, "N12": -0.95, "C13": 0.29, "C17": 0.3, "C21": 0.03, "C25": 0.51, "O27": -1.29, "C28": 0.32, "N31": -0.96, "C32": 0.34, "C36": 0.34}, "work_function_eV": {"the_layer_alone": 3.12, "with_it": 2.87}, "moment_of_the_cell_μB": 1.2, "wavenumbers_cm-1": "16i 48 60 65 74 79 81 87 94 114 119 131 161 167 173 178 199 211 231 233 240 269 278 286 297 307 318 350 356 360 417 431 439 447 455 486 491 642 657 777 792 847 848 886 906 923 928 984 997 1015 1035 1042 1043 1060 1066 1079 1083 1106 1124 1136 1156 1164 1184 1233 1254 1261 1290 1301 1304 1316 1326 1330 1342 1360 1361 1383 1387 1399 1402 1414 1421 1423 1427 1427 1429 1436 1438 1439 1442 1448 1453 1460 1469 2773 2797 2802 2814 2835 2844 2854 2865 2905 2929 2930 2936 2946 2954 2961 2986 3002 3012 3032 3033 3036 3038 3046 3077", "to_the_nearest_spectators_Å": ["H3–H(l) 2.06", "H7–H(l) 2.14"], "structure_Å": "Ni1 0.00 0.00 1.63; C2 -1.08 -3.21 3.79; H3 -0.91 -4.25 3.49; H4 -0.15 -2.86 4.27; H5 -1.88 -3.21 4.54; C6 -1.46 -2.36 2.58; H7 -2.13 -2.98 1.94; O8 -0.31 -2.02 1.80; C9 -2.27 -1.10 2.88; H10 -2.97 -1.28 3.73; H11 -2.86 -0.86 1.98; N12 -1.43 0.09 3.16; C13 -0.76 -0.02 4.47; H14 -0.09 -0.88 4.47; H15 -0.16 0.88 4.64; H16 -1.51 -0.15 5.28; C17 -2.29 1.28 3.17; H18 -2.81 1.38 2.21; H19 -1.67 2.17 3.33; H20 -3.05 1.22 3.98; C21 3.20 -0.63 3.75; H22 3.46 -1.62 3.35; H23 4.00 -0.32 4.45; H24 2.26 -0.72 4.32; C25 3.06 0.36 2.61; H26 4.02 0.37 2.05; O27 2.06 -0.11 1.70; C28 2.83 1.82 3.02; H29 3.79 2.23 3.41; H30 2.61 2.36 2.08; N31 1.74 2.05 3.97; C32 0.96 3.24 3.67; H33 0.64 3.22 2.61; H34 1.51 4.19 3.84; H35 0.06 3.27 4.31; C36 2.19 2.09 5.35; H37 2.86 2.96 5.55; H38 2.73 1.17 5.61; H39 1.33 2.18 6.03; Al(s) -0.17 -2.04 -0.08; Al(s) 2.20 -0.32 -0.12; Ni(s) -0.13 0.48 -0.72; H(l) 0.21 -5.28 2.10; H(l) -4.25 -3.21 2.10"}}, "notes": ["On the clean face, the reactants are still whole on both sides of the saddle, so it only changes how they're bound. ", "The two faces' tops are bound in unlike ways, so their difference includes a change of path.", "In RPBE the reactant lies above the free molecule at this structure, so barriers and rates from that state mean little there."], "doubts": ["The barrier to getting through the layer from the gas has no estimate here, and may be what limits this step."], "run_times": ["a search for a fragment's layers with the learned potential PET-MAD (283 atoms): 6,608 s on 16 vCPUs (AMD EPYC).", "anneals by molecular dynamics, and relaxations with a learned potential, and not DFT (150 atoms): 114 s on one shared H100.", "relaxations with a learned potential, and not DFT (150 atoms): 2 s on one shared H100.", "rev-vdW-DF2 relaxation of a slab in our DFT code, 5 runs (150 atoms): 169 to 330 s each on 16 vCPUs (AMD EPYC, Intel Xeon).", "rev-vdW-DF2 single point on a slab in our DFT code, with a search for lower electronic states, 3 runs (150 atoms): 92 to 598 s each on 16 vCPUs (AMD EPYC, Intel Xeon).", "a search for a fragment's poses with the learned potential PET-MAD (151 atoms): 1,405 s on 16 vCPUs (AMD EPYC).", "a search for a step's saddles with the learned potential PET-MAD, 4 runs (151 to 189 atoms): 2,262 to 9,901 s each on 16 vCPUs (AMD EPYC, Intel Xeon).", "a search for a fragment's poses among spectators with the learned potential PET-MAD (189 atoms): 972 s on 16 vCPUs (Intel Xeon).", "rev-vdW-DF2 search for a saddle and its ends in our DFT code, with the learned potential PET-MAD choosing the steps, 2 runs (189 atoms): 10,440 to 20,670 s each on 16 vCPUs (AMD EPYC, Intel Xeon).", "r²SCAN+rVV10 single point on a slab in our DFT code, with a search for lower electronic states (150 atoms): 234 s on 16 vCPUs (AMD EPYC).", "optB88-vdW single point on a slab in our DFT code, with a search for lower electronic states (150 atoms): 130 s on 16 vCPUs (AMD EPYC).", "RPBE single point on a slab in our DFT code, with a search for lower electronic states (150 atoms): 72 s on 16 vCPUs (AMD EPYC).", "rev-vdW-DF2 relaxation of a held top in our DFT code, with the learned potential PET-MAD choosing the steps (189 atoms): 359 s on 16 vCPUs (AMD EPYC).", "rev-vdW-DF2 single point on a slab in our DFT code, with a search for lower electronic states (189 atoms): 688 s on 32 vCPUs (Intel Xeon).", "r²SCAN+rVV10 single point on a slab in our DFT code, with a search for lower electronic states (189 atoms): 1,124 s on 32 vCPUs (Intel Xeon).", "optB88-vdW single point on a slab in our DFT code, with a search for lower electronic states (189 atoms): 353 s on 32 vCPUs (Intel Xeon).", "RPBE single point on a slab in our DFT code, with a search for lower electronic states (189 atoms): 147 s on 32 vCPUs (AMD EPYC).", "rev-vdW-DF2 force constants of an adsorbate by finite differences in our DFT code, 7 runs (189 atoms): 1,611 to 4,906 s each on 16 vCPUs (AMD EPYC, Intel Xeon)."]}